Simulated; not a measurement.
{"formula": "Mn2ScTaO6", "space_group": "P2_1/c", "property": "orbital make-up of the electronic states", "method": {"name": "r²SCAN+U (U = 1.7 eV on Mn), with Löwdin's projections of the states", "program": "our DFT code", "known_error": "In our tests on eleven compounds of Cr to Ni, VASP's U, which acts on other orbitals than our DFT code's, gave the d states 1 to 9 points more of the valence edge, in one made the lowest empty state another band's, and moved the d states' centre up by up to 0.4 eV and the anion's p down by up to 0.6 in the five where those were compared, while another choice of orbitals often changes a share by 10 to 60% of itself."}, "notes": ["Our DFT code projects the states on free atoms' orbitals, made orthogonal by Löwdin's method, and our own script averages over energy, so counts and shares are approximate.", "A shell's centre is the mean energy of the middle 80% of its filled states, over all its element's atoms, and its marks are the means around their 10% and 90% points. Its count includes its share of the bonds, so a formally empty shell has one too.", "What a shell has below the lowest energy that is counted, as in the 2s bands of N, O and F, is left out, so its count can be short.", "Energies are from the valence-band top, and states are counted down to −12 eV. A shell may have gaps between its marks, so its centre is a mean and needn't be a level. Weight in a distant band can pull a mark far out, and the centre too.", "The U lowers the filled states of the shell that it acts on and raises the empty ones, so these figures depend on its size.", "The shares of the highest filled and the lowest empty state are means over any states that are degenerate with them. Those within 0.3 eV can differ, since a flatter band nearby can outweigh that state.", "The rest of the states lies in shells that aren't named, such as most elements' outer s, or in no orbital, as between the atoms. Most metals' empty p shells aren't projected on, so their neighbours' counts and shares take in part of that weight.", "The d shell of Sc is wide enough to take in part of the neighbours' states, so its weight in the filled states can be too high.", "These states are calculated without spin–orbit coupling, which would split Ta 5d.", "The remaining notes are on the crystal's structure and ground state.", "In our tests on oxides of divalent Mn or Ni, the gap in r²SCAN with a U was mostly too narrow, by up to 1.8 eV.", "r²SCAN+U can choose the wrong magnetic order, or give one to a crystal that really has none."], "structure": {"cell": {"a": 5.305, "b": 5.488, "c": 9.391, "beta": 124.33}, "sites": [["Mn", "4e", 0.2554, 0.0458, 0.7479], ["Sc", "2a", 0, 0, 0], ["Ta", "2d", 0.5, 0, 0.5], ["O", "4e", 0.1371, 0.0607, 0.2582], ["O", "4e", 0.2489, 0.6792, 0.0603], ["O", "4e", 0.3965, 0.1937, 0.069]], "relaxed_in": "r²SCAN+U (U = 1.7 eV on Mn)", "starting_structure": "a calculated one from the Alexandria database"}, "values": {"filled_shells": {"Mn 3d": {"electrons_per_atom": 5.2, "centre_eV": -2.24, "lower_mark_eV": -4.5, "upper_mark_eV": -0.4}, "Sc 3d": {"electrons_per_atom": 1.2, "centre_eV": -3.67, "lower_mark_eV": -5.3, "upper_mark_eV": -1.5}, "Ta 5d": {"electrons_per_atom": 2.3, "centre_eV": -4.65, "lower_mark_eV": -5.6, "upper_mark_eV": -2.2}, "O 2p": {"electrons_per_atom": 5.1, "centre_eV": -3.14, "lower_mark_eV": -5.2, "upper_mark_eV": -1.0}}, "shares_within_0.3_eV_of_the_valence_band_top_percent": {"O 2p": 51, "Mn 3d": 44, "Ta 5d": 1, "Sc 3d": 1, "the rest": 2}, "shares_within_0.3_eV_of_the_conduction_band_bottom_percent": {"Ta 5d": 53, "Sc 3d": 29, "O 2p": 8, "Mn 3d": 7, "the rest": 4}, "shares_of_the_highest_filled_state_percent": {"O 2p": 55, "Mn 3d": 42, "the rest": 2}, "shares_of_the_lowest_empty_state_percent": {"Ta 5d": 52, "Sc 3d": 32, "Mn 3d": 8, "O 2p": 5, "the rest": 4}}, "ground_state": {"method": "r²SCAN+U", "program": "our DFT code", "energy_above_hull_meV_per_atom": 25, "magnetic_order": "antiferromagnetic"}, "notes_on_the_results": {"notes": ["The remaining notes are on the crystal's structure and ground state.", "Another structure of this formula, one from our own calculations in space group R3, lies 23 meV per atom below the crystal."]}, "run_times": {"this_property": ["Our DFT code, r²SCAN+U single point with density of states (20 atoms, 100 k-points, 770-point k-mesh for the density of states, spin-polarised): 1.9 min on 16 vCPUs (AMD EPYC)."]}}